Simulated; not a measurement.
{"formula": "Ba3Er2O5Cl2", "space_group": "I4/mmm", "property": "effective masses", "method": {"name": "r²SCAN without spin–orbit coupling or phonons, as the bare bands' conductivity masses, averaged over each edge's carriers at 300 K", "program": "Our DFT code and BoltzTraP2 26.3.1", "known_error": "We have no test with 4f electrons in the core, and in our tests against HSE06 with spin–orbit coupling, r²SCAN's mean masses were 8% off for the electrons of 12 semiconductors and 13% off for the holes of nine, which were mostly too light."}, "notes": ["A carrier's mass is the harmonic mean over directions.", "The distance to the next band is the least at one k-point, among the states within 0.1 eV of the edge.", "Real 4f levels, which are left out, can lie within the gap, and then take the place of a band edge.", "Values are capped at 50 mₑ. A heavier mass is only rough, and the interpolation's noise can make it far too light.", "Coordinates of k are in the reciprocal axes of the conventional cell.", "The remaining notes are on the crystal's structure and ground state.", "Er is calculated as trivalent, with its 4f electrons held in the core, so their moment and levels are left out. Its PAW file is pslibrary's, regenerated with an added f projector that was set by agreement with VASP.", "The gap in r²SCAN is usually too narrow, but the 4f levels that are left out, above all Pr's and Tb's, can really lie inside a wide gap, and make the real one narrower still."], "values": {"electron_mass_mₑ": 0.6, "electron_masses_by_direction_mₑ": {"in the ab plane": 0.51, "along c": 0.9}, "electron_density_of_states_mass_mₑ": 0.6, "effective_density_of_conduction_states_at_300_K_per_cm3": 1.2e+19, "conduction_bottom_at": "zone-boundary point k = (0, 0, 1)", "distance_to_the_next_conduction_band_eV": 0.36, "hole_mass_mₑ": 1.5, "hole_masses_by_direction_mₑ": {"in the ab plane": 1.0, "along c": "over 50"}, "hole_density_of_states_mass_mₑ": 4.3, "effective_density_of_valence_states_at_300_K_per_cm3": 2.2e+20, "valence_top_at": "Γ", "distance_to_the_next_valence_band_eV": 0.0}, "structure": {"cell": {"a": 4.386, "c": 24.819}, "sites": [["Ba", "2a", 0, 0, 0], ["Ba", "4e", 0, 0, 0.1612], ["Er", "4e", 0, 0, 0.4154], ["O", "2b", 0, 0, 0.5], ["O", "8g", 0, 0.5, 0.0956], ["Cl", "4e", 0, 0, 0.2954]], "relaxed_in": "r²SCAN", "starting_structure": "a calculated one from the Open Quantum Materials Database"}, "ground_state": {"method": "r²SCAN", "program": "our DFT code", "energy_above_hull_meV_per_atom": 0, "magnetic_order_without_4f_moments": "none"}, "notes_on_the_results": {"notes": ["The valence band comes within 0.02 eV of its top at the zone-boundary point k = (0, 0, 1) too.", "Holes, whose edge lies at Γ: 1.02 mₑ in the ab plane and 230 along c, with a harmonic mean of 1.52. Their band comes within 0.02 eV of that edge at the zone-boundary point k = (0, 0, 1), where the gap counts as direct. Their density-of-states mass, with all bands and valleys, is 4.31 mₑ. Two bands meet at the edge."]}, "run_times": {"this_property": ["Our DFT code, r²SCAN single point with band energies, 2 runs (12 atoms, 49 k-points): 7 s (bands at 1 k-point) and 12 s (bands at 35 k-points) on 4 vCPUs (AMD EPYC).", "Our DFT code, r²SCAN single point with band energies, 5 runs (12 atoms, 49 k-points): from 11 s (bands at 155 k-points) to 25 s (bands at 320 k-points) on 16 vCPUs (AMD EPYC), summing to 75 s.", "BoltzTraP2, band interpolation and Boltzmann transport (12 atoms, 6 bands, 419 irreducible k-points): 12 s on 4 vCPUs (AMD EPYC).", "Together these used 22 vCPU-minutes."]}}